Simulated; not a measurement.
{"formula": "Nd3S4", "space_group": "I-43d", "property": "phonon spectrum", "method": {"name": "harmonic phonons by finite displacements in r²SCAN", "program": "Our DFT code for the forces and phonopy 4.13 for the interpolation, with our own scripts for the force constants and sums", "known_error": "In our tests of r²SCAN, 11 of 136 crystals with a measured structure had an imaginary mode, and in 7 crystals whose lowest mode was at 20i to 73i cm⁻¹, VASP's lay within 9 cm⁻¹ of it."}, "notes": ["The electrons are smeared by 0.15 eV, which weakens any anomaly that comes from the Fermi surface.", "The zone's boundary is listed only where a wave doubles the cell.", "The k-points can move a metal's low modes far: in our tests a denser mesh raised one by half in one metal, and made a large imaginary one real in another.", "A negative frequency is an imaginary one.", "Wavevectors q are in the reciprocal axes of the conventional cell.", "Our tests of these vibrations against measurement had no crystal with a partly filled 4f shell in the core.", "The remaining notes are on the crystal's structure and ground state.", "Nd is calculated as trivalent, with its 4f electrons held in the core, so their moment and levels are left out. Its PAW file is pslibrary's, regenerated with an added f projector that was set by agreement with VASP."], "caution": "Some of these results are doubtful; see the notes after them.", "structure": {"cell": {"a": 8.588}, "sites": [["Nd", "12a", 0.375, 0, 0.25], ["S", "16c", 0.0739, 0.0739, 0.0739]], "relaxed_in": "r²SCAN", "starting_structure": "a calculated one from the Materials Project"}, "values": {"has_imaginary_modes": null, "highest_frequency_cm-1": 287, "optical_frequencies_at_gamma_cm-1": [32, 32, 56, 56, 56, 88, 88, 88, 92, 92, 92, 102, 110, 110, 110, 171, 171, 171, 188, 188, 188, 189, 189, 189, 205, 212, 212, 212, 243, 243, 243, 259, 261, 261, 271, 271, 271, 286, 286], "frequencies_at_zone_boundary_cm-1": {"N": [31, 31, 50, 50, 62, 62, 70, 70, 82, 82, 90, 90, 98, 98, 100, 100, 109, 109, 169, 169, 178, 178, 185, 185, 194, 194, 196, 196, 210, 210, 230, 230, 247, 247, 257, 257, 258, 258, 266, 266, 280, 280], "H": [57, 57, 57, 57, 57, 57, 63, 63, 63, 63, 99, 99, 99, 99, 99, 99, 101, 101, 173, 173, 173, 173, 194, 194, 194, 194, 194, 194, 200, 200, 248, 248, 248, 248, 248, 248, 264, 264, 264, 264, 264, 264]}, "dispersion_cm-1": {"(ζ, 0, 0)": {"ζ = 0": [0, 0, 0, 32, 32, 56, 56, 56, 88, 88, 88, 92, 92, 92, 102, 110, 110, 110, 171, 171, 171, 188, 188, 188, 189, 189, 189, 205, 212, 212, 212, 243, 243, 243, 259, 261, 261, 271, 271, 271, 286, 286], "ζ = 1/2*": [28, 35, 35, 50, 57, 61, 61, 81, 81, 82, 86, 88, 89, 89, 99, 108, 108, 114, 169, 169, 181, 182, 182, 188, 189, 189, 192, 197, 213, 213, 218, 244, 248, 248, 254, 258, 260, 263, 263, 267, 273, 285], "ζ = 1": [57, 57, 57, 57, 57, 57, 63, 63, 63, 63, 99, 99, 99, 99, 99, 99, 101, 101, 173, 173, 173, 173, 194, 194, 194, 194, 194, 194, 200, 200, 248, 248, 248, 248, 248, 248, 264, 264, 264, 264, 264, 264]}, "(ζ, ζ, 0)": {"ζ = 0": [0, 0, 0, 32, 32, 56, 56, 56, 88, 88, 88, 92, 92, 92, 102, 110, 110, 110, 171, 171, 171, 188, 188, 188, 189, 189, 189, 205, 212, 212, 212, 243, 243, 243, 259, 261, 261, 271, 271, 271, 286, 286], "ζ = 1/6*": [-7, 17, 34, 34, 39, 59, 63, 64, 84, 87, 88, 91, 92, 93, 96, 108, 109, 113, 170, 170, 173, 187, 188, 188, 189, 189, 190, 208, 210, 210, 213, 244, 245, 245, 257, 261, 261, 268, 269, 270, 283, 286], "ζ = 1/4*": [-2, 26, 40, 42, 46, 61, 68, 73, 79, 86, 88, 90, 92, 94, 95, 106, 108, 114, 170, 170, 173, 186, 186, 187, 190, 190, 192, 207, 207, 212, 213, 244, 246, 247, 254, 260, 260, 264, 269, 270, 280, 285], "ζ = 1/2": [31, 31, 50, 50, 62, 62, 70, 70, 82, 82, 90, 90, 98, 98, 100, 100, 109, 109, 169, 169, 178, 178, 185, 185, 194, 194, 196, 196, 210, 210, 230, 230, 247, 247, 257, 257, 258, 258, 266, 266, 280, 280]}, "(ζ, ζ, ζ)": {"ζ = 0": [0, 0, 0, 32, 32, 56, 56, 56, 88, 88, 88, 92, 92, 92, 102, 110, 110, 110, 171, 171, 171, 188, 188, 188, 189, 189, 189, 205, 212, 212, 212, 243, 243, 243, 259, 261, 261, 271, 271, 271, 286, 286], "ζ = 1/2*": [45, 45, 60, 60, 60, 60, 71, 71, 89, 89, 89, 89, 92, 92, 104, 104, 104, 104, 173, 173, 182, 182, 182, 182, 189, 189, 199, 199, 199, 199, 238, 238, 238, 238, 265, 265, 265, 265, 266, 266, 268, 268], "ζ = 1": [57, 57, 57, 57, 57, 57, 63, 63, 63, 63, 99, 99, 99, 99, 99, 99, 101, 101, 173, 173, 173, 173, 194, 194, 194, 194, 194, 194, 200, 200, 248, 248, 248, 248, 248, 248, 264, 264, 264, 264, 264, 264]}}, "density_of_states": {"bin_width_cm-1": 20, "percent_of_modes": [1, 3, 8, 9, 14, 8, 0, 0, 8, 15, 6, 2, 13, 11, 2], "percent_imaginary": "<0.1"}, "mean_frequency_cm-1": null, "zero_point_energy_meV_per_atom": null, "vibrational_entropy_J_per_K_mol_atoms": null, "isochoric_heat_capacity_J_per_K_mol_atoms": null}, "ground_state": {"method": "r²SCAN", "program": "our DFT code", "energy_above_hull_meV_per_atom": 39, "magnetic_order_without_4f_moments": "none"}, "notes_on_the_results": {"notes": ["The force constants are from frozen waves at 3 distinct wavevectors, on a superlattice that is at least 14 Å across. One more wave was calculated, where the interpolation was imaginary.", "It isn't settled whether any mode is imaginary. The lowest calculated mode is 15i cm⁻¹ at q = (1/5, 1/5, 0). That mode's stiffness is within the calculation's noise of zero. It has 85% of its kinetic energy on Nd and 15% on S, and moves the atoms mostly across the wavevector. Nd moves furthest.", "The sums over the modes don't count as values, since they need every mode to be real, which is in doubt. With every imaginary mode taken as a real one of the same size, the sums over the zone give a mean frequency of 160 cm⁻¹, a zero-point energy of 29.7 meV per atom, and at 298 K an entropy of 36.4 and a heat capacity of 23.5 J/(K·mol of atoms). The lowest gap in the spectrum runs from 114 to 169 cm⁻¹.", "The dispersion's lines are in the reciprocal axes of the conventional cell, and run from Γ up to the wave that doubles the primitive cell. A point with * is interpolated, which is least sure for the lowest branches, and can make a real mode imaginary. Here the interpolation may well make the lowest modes too soft.", "The remaining notes are on the crystal's structure and ground state.", "Learned potentials relaxed some other structures of this formula and put them higher, and DFT didn't calculate them, so one may still be lower."]}, "run_times": {"this_property": ["Our DFT code, r²SCAN single point (14 atoms, 256 k-points): 57 s on 4 vCPUs (Intel Xeon).", "Our DFT code, r²SCAN single point, 29 runs: from 25 s (14 atoms, 256 k-points) to 15 min (70 atoms, 63 k-points) on 16 vCPUs, summing to 1.9 h.", "phonopy, phonon spectrum and thermal properties from given force constants (14 atoms): 2 s on 4 vCPUs (Intel Xeon).", "phonopy, phonon density of states from given force constants (14 atoms): 2 s on 4 vCPUs (AMD EPYC).", "phonopy, phonon dispersion from given force constants (14 atoms): 1 s on 4 vCPUs (AMD EPYC).", "Together these used 30 vCPU-hours."]}}